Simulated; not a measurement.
{"formula": "Y9Ga5S21", "space_group": "R3", "property": "Bader charges", "method": {"name": "r²SCAN, with Bader's analysis of the density", "program": "our DFT code", "known_error": "In our tests on over 100 crystals, our DFT code's and VASP's mean charges of an element differed by 0.01 e in the median, and by about 0.3 e at most, in perchlorates, where our DFT code's match a calculation with all the electrons."}, "notes": ["Sites are numbered by element in the order of the structure's list, and are given only where an element's atoms differ by 0.05 e or more.", "A Bader charge is not an oxidation state: in a salt it's usually smaller, and in an alloy it also counts how the atoms share the space.", "Our own script averages the atoms' charges, and gives any maximum of the density on a bond between two like atoms of a non-metal or metalloid to those atoms.", "The remaining notes are on the crystal's structure and ground state.", "The gap in r²SCAN is typically 20 to 30% too narrow, by our tests."], "values": {"mean_charges_e": {"Y": 2.06, "Ga": 1.32, "S": -1.2}, "charges_of_unlike_sites_e": {"S1": -1.19, "S2": -1.19, "S3": -1.18, "S4": -1.19, "S5": -1.23, "S6": -1.27, "S7": -1.17, "S8": -1.17, "S9": -1.23, "S10": -1.17, "S11": -1.18, "S12": -1.18, "S13": -1.26, "S14": -1.18}, "mean_basin_volumes_Å3": {"Y": 14.6, "Ga": 11.1, "S": 26.5}}, "structure": {"cell": {"a": 16.74, "c": 18.359}, "sites": [["Y", "9b", 0.0195, 0.8221, 0], ["Y", "9b", 0.0238, 0.8217, 0.3199], ["Y", "9b", 0.0282, 0.8261, 0.6592], ["Y", "9b", 0.1547, 0.4647, 0.4856], ["Y", "9b", 0.1581, 0.4658, 0.1655], ["Y", "9b", 0.1572, 0.4671, 0.8279], ["Ga", "3a", 0, 0, 0.2132], ["Ga", "3a", 0, 0, 0.4105], ["Ga", "3a", 0, 0, 0.7119], ["Ga", "3a", 0, 0, 0.9097], ["Ga", "9b", 0.0018, 0.3385, 0.6847], ["Ga", "9b", 0.0041, 0.668, 0.518], ["S", "9b", 0.0012, 0.333, 0.8958], ["S", "9b", 0.0025, 0.6682, 0.3957], ["S", "9b", 0.0103, 0.8816, 0.4596], ["S", "9b", 0.0097, 0.4609, 0.4026], ["S", "9b", 0.0108, 0.8889, 0.7944], ["S", "9b", 0.0126, 0.8824, 0.142], ["S", "9b", 0.0181, 0.4667, 0.7397], ["S", "9b", 0.0237, 0.4628, 0.0705], ["S", "9b", 0.1218, 0.0111, 0.2959], ["S", "9b", 0.1259, 0.7831, 0.9061], ["S", "9b", 0.1275, 0.0079, 0.959], ["S", "9b", 0.13, 0.7741, 0.2372], ["S", "9b", 0.1315, 0.0146, 0.6409], ["S", "9b", 0.1337, 0.7821, 0.5696]], "relaxed_in": "r²SCAN", "starting_structure": "a calculated one from the Materials Project"}, "ground_state": {"method": "r²SCAN", "program": "our DFT code", "energy_above_hull_meV_per_atom": 28, "magnetic_order": "none"}, "run_times": {"this_property": ["Our DFT code, r²SCAN single point with Bader charges (70 atoms, 32 k-points): 3.0 min on 16 vCPUs (Intel Xeon)."]}}